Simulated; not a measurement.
{"formula": "Y5ScN6", "space_group": "C2/m", "property": "point defect", "of": {"defect": "Y vacancy", "site": ["Y", "4g", 0, 0.335, 0]}, "method": {"name": "r²SCAN supercell at one k-point, searched from several starting structures in PBEsol, corrected for its size, and set against HSE06's band edges", "program": "VASP 6.6.1, with our DFT code for the band edges and the permittivity, and pydefect 0.10.1 for the correction"}, "notes": ["At a charge of −1 or above, the vacancy's holes can bond the anions around it in many ways. So further starting structures brought those anions together, or moved one towards the empty site. The most promising new structures, if any, were also relaxed in r²SCAN, and count where it finds them clearly lower. A still lower one isn't ruled out.", "N₂ is taken as no richer than at 1000 K and 1 bar, and all else is at 0 K.", "Only the nearest neighbours are listed, so longer bonds may be left out."], "caution": "Some of these results are doubtful; see the notes after them.", "values": {"host_band_gap_eV": 1.07, "stable_charges": null, "transition_levels": [{"charges": "-1/-3", "above_valence_band_eV": null, "below_conduction_band_eV": null}], "formation_energy_with_fermi_level_at_valence_band_top_eV": {"+3": 4.4, "-1": null, "-2": 7.08, "-3": 7.11}, "formation_energy_with_fermi_level_in_mid_gap_eV": 5.51, "growth_for_these_energies": {"favours_the_defect": "most", "chemical_potentials_from_elements_at_0_K_eV": {"Y": -2.89}, "in_equilibrium_with": ["the phases into which the crystal would decompose, in its place", "N₂ gas at 1000 K and 1 bar", "solid YN from the Materials Project"]}, "opposite_growth": {"chemical_potentials_from_elements_at_0_K_eV": {"Y": 0.0}, "in_equilibrium_with": ["the phases into which the crystal would decompose, in its place", "elemental Y"], "adds_to_formation_energy_eV": 2.89}}, "structure": {"cell": {"a": 5.923, "b": 10.26, "c": 5.92, "beta": 109.47}, "sites": [["Y", "2a", 0, 0, 0], ["Y", "4g", 0, 0.335, 0], ["Y", "4h", 0, 0.1669, 0.5], ["Sc", "2d", 0, 0.5, 0.5], ["N", "4i", 0.2568, 0, 0.7452], ["N", "8j", 0.2443, 0.3375, 0.7455]], "relaxed_in": "r²SCAN", "starting_structure": "a calculated one from the Alexandria database"}, "ground_state": {"method": "r²SCAN", "program": "our DFT code", "energy_above_hull_meV_per_atom": 35, "magnetic_order": "none"}, "notes_on_the_results": {"notes": ["Charges from +3 to −3 were calculated, in a supercell of 60 atoms whose images lie 9.7 Å apart. There, at one mean-value k-point, away from Γ, VASP relaxed 52 defect structures with PBEsol, and then, with r²SCAN, the best at each charge that the defect held. A relaxation stops, often at its first step in the second functional, once it is predicted to gain under 4 meV more in the first or 8 meV in the second, and that gain is counted. One that runs out of steps may have up to 50 meV left. The size correction (after Kumagai and Oba) uses a static permittivity of 94 to 135 by axis. Of three sites it is on the one that is lowest at a charge of −3, by 0.11 and 0.45 eV in PBEsol. Its other charges were started only there, and on another site its levels may differ.", "Aligned by the mean electrostatic potential, HSE06's valence-band top lies 0.47 eV below r²SCAN's, and its conduction-band bottom 0.05 eV above r²SCAN's, whose gap is 0.55 eV with the supercell's settings. Unless it is said below, a deep level stays put while those edges move, so its depth changes by that edge's shift.", "The level (−1/−3) isn't given: a further hole may well be held like the one before it, but this method can't show how deeply.", "At a charge of −3, its 6 nearest N (at first 2.40 to 2.49 Å away) move about 0.2 Å outwards. At a charge of +3, one N atom nearby moves 2.1 Å, and then has 2 N at 1.34 Å.", "These energies put the crystal 35 meV per atom above its competing phases of other formulas, so it is taken as level with them, which narrows the chemical potentials' range or fixes them.", "The following capture's numbers are only for information, and aren't settled, since the energy of one of its two charges isn't. At a charge of +2 the defect can capture a hole from the valence-band top, which frees 0.61 eV. The atoms then move, by 5.8 amu^½ Å in mass-weighted distance, and give 0.80 eV to phonons, which is more than that, so it gives off no light. Of that relaxation, 0.10 eV is the correction for the cell's size, mostly for the ions' polarisation beyond it. The motion and its forces are only those within the cell. By the forces that set off that motion, the phonons' mean energy is 47 meV, and so the Huang–Rhys factor is 17. The two states' parabolas cross 0.01 eV up, which is the classical barrier to capture without light. Any error in HSE06's gap passes into these energies. This capture is at the level (+3/+2), 0.61 eV above the valence-band top and 0.46 eV below the conduction-band bottom. That isn't among the levels above, since the state at a charge of +2 misses being stable by 0.16 eV where it comes nearest. In that state, with one unpaired electron and 72% of the atoms' spin on two N, one N atom nearby moves 2.0 Å, and then has 1 N at 1.22 Å.", "These further numbers aren't settled. By r²SCAN's own states, at +3, +2, +1, 0, −1, −2 and −3, (−1/−2) lies 0.66 eV inside the valence band, and (+3/−3) lies 0.45 eV above the valence-band top. A carrier in a wide orbital is counted from its band edge there, and moves with it from r²SCAN to HSE06. The energy of so spread a hole depends on the cell. At its one k-point, the perfect crystal's highest filled level lies 0.39 eV below the valence-band top.", "Whether a charge more positive than −1 is stable isn't known, since that turns on an energy that this method can't give.", "These numbers aren't settled, and are only for information. The charges that came out stable are +3 and −3. With the Fermi level at the valence-band top, the formation energy came out at 5.00 eV at a charge of +2, 5.54 eV at +1, 6.58 eV at 0 and 7.08 eV or less at −1. A bound isn't a run's energy, but that of the next charge with a weakly bound carrier added. Counted from the valence-band top, the runs put the level (+3/−3) at 0.45 eV.", "The remaining notes are on the crystal's structure and ground state.", "At its size, the gap in r²SCAN is typically 20 to 40% too narrow, by our tests, and can be under half the real one."], "on_the_method": {"known_error": "This sort of defect wasn't checked systematically, but donors' levels deeper than 0.1 eV were 0.4 eV from measured ones on average, and anion vacancies' 0.6 eV; formation energies were 0.5 eV off for Schottky and Frenkel pairs, nearly all in halides, and a like calculation of neutral oxygen vacancies was 0.8 eV off."}}, "run_times": {"this_property": ["Our DFT code, r²SCAN single point (12 atoms, 4×4×4 k-mesh): 7 s on 4 vCPUs (AMD EPYC).", "Our DFT code, HSE06 single point with band energies (12 atoms, 100 k-points, bands at 5 k-points): 63 s on 16 vCPUs (AMD EPYC).", "Our DFT code, r²SCAN single point with band energies (12 atoms, 5×5×5 k-mesh, bands at 4 k-points): 13 s on 4 vCPUs (AMD EPYC).", "Our DFT code, r²SCAN DFPT Γ-point phonons, permittivity and Born charges with their ground state (12 atoms, 135 k-points, 525-point k-mesh for the density and further k-points of its own for the field's response): 1.7 min on 16 vCPUs (AMD EPYC).", "pydefect, finite-size charge corrections, 62 runs: 1 to 4 s each on 4 vCPUs, summing to 2.2 min.", "Its runs, timed or not, include those on the perfect crystal, and any on an element, but not those behind its hull of competing phases."]}}